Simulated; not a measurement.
{"formula": "K4Nb2S11", "space_group": "Pca2_1", "property": "the gap in a hybrid whose exact exchange follows the crystal's screening at every distance", "method": {"name": "a range-separated dielectric-dependent hybrid, starting from the crystal as relaxed in r²SCAN+rVV10", "program": "dft", "run_in": "DD-RSH-CAM with r²SCAN's spin–orbit coupling", "in_general": "DD-RSH-CAM (Chen et al., 2018, Phys. Rev. Materials 2, 073803) has full exact exchange at short range, and at long range a share 1/ε∞, by r²SCAN. Elements beyond Ni bring spin–orbit coupling, except beside some lanthanides. Zero-point motion is omitted. On 37 semiconductors without O or Cu, at measured cells, its mean error was 0.16 eV, and plain HSE06's 0.22. Many oxides' gaps are 0.5 to 1 eV too wide. The DFT code gives the permittivity, the screening and the levels. Our own scripts fit the range, and find the band edges, taking levels between the k-mesh's points from a like hybrid of shorter range.", "caveats": ["Where a band edge is made of d levels whose shell isn't full, DD-RSH-CAM's gap can be far too wide: by 1 to 3 eV in the monoxides from MnO to NiO (Liu et al., 2020, J. Phys.: Condens. Matter 32, 015502). In our tests it is 0.7 eV too wide in TiO₂, whose shell is empty, and in LiCoO₂, whose cobalt has no moment, it is 6.5 eV where HSE06 gives 4.2."]}, "notes": ["Where a band edge is made of d levels whose shell isn't full, DD-RSH-CAM's gap can be far too wide: by 1 to 3 eV in the monoxides from MnO to NiO (Liu et al., 2020, J. Phys.: Condens. Matter 32, 015502). In our tests it is 0.7 eV too wide in TiO₂, whose shell is empty, and in LiCoO₂, whose cobalt has no moment, it is 6.5 eV where HSE06 gives 4.2."], "caution": "Some of these results are doubtful; see the notes after them.", "values": {"band_gap_by_DD-RSH-CAM_in_eV": 3.11, "excess_of_the_least_direct_gap_over_the_band_gap_by_DD-RSH-CAM_in_eV": null, "electronic_permittivity_by_r²SCAN": 4.53, "inverse_range_of_the_screening_in_Å⁻¹": 1.23}, "structure": {"cell": {"a": 13.093, "b": 7.417, "c": 17.83}, "sites": [["K", "4a", 0.038, 0.2102, 0], ["K", "4a", 0.0853, 0.1824, 0.2973], ["K", "4a", 0.2121, 0.8024, 0.1504], ["K", "4a", 0.226, 0.6494, 0.8983], ["Nb", "4a", 0.0635, 0.259, 0.7453], ["Nb", "4a", 0.1211, 0.2046, 0.5562], ["S", "4a", 0.0192, 0.4737, 0.6432], ["S", "4a", 0.0221, 0.0237, 0.6498], ["S", "4a", 0.0478, 0.7609, 1.0016], ["S", "4a", 0.0608, 0.4025, 0.4502], ["S", "4a", 0.0836, 0.7463, 0.309], ["S", "4a", 0.1023, 0.5817, 0.7313], ["S", "4a", 0.1636, 0.0113, 0.8003], ["S", "4a", 0.184, 0.2559, 0.8538], ["S", "4a", 0.1904, 0.9745, 0.493], ["S", "4a", 0.2355, 0.415, 0.0725], ["S", "4a", 0.2473, 0.2347, 0.6604]], "relaxed_in": "r²SCAN+rVV10", "starting_structure": "a measured one from the Crystallography Open Database"}, "notes_on_the_results": {"notes": ["The DFT code calculated the crystal as relaxed in r²SCAN+rVV10, with no atom moved, and made its orbitals self-consistent in the dielectric-dependent hybrid DD-RSH-CAM. Here its share of exact exchange falls from 100% at short range to 22.1% at long range, and the rest is PBE's. The share is half way down when two electrons are 0.39 Å apart.", "The share at long range is the inverse of the electronic permittivity, which by perturbation theory in r²SCAN is 4.53, the mean of the principal values 4.34, 4.36 and 4.89.", "The inverse range, μ = 1.23 Å⁻¹, is fitted to the screening, as calculated at 3928 wavevectors in the random-phase approximation on r²SCAN's bands.", "Band gap in DD-RSH-CAM, with r²SCAN's change from spin–orbit coupling: 3.11 eV. Without the coupling the band gap is 3.11 eV, direct, at the zone-boundary point k = (0, 0.5, 0). Here k is in the reciprocal axes of the conventional cell.", "The hybrid's own run with the coupling didn't finish, so the change that the coupling makes is r²SCAN's. Where that change is large, the gap may be up to 0.2 eV too wide. Whether it is direct with the coupling isn't known."], "on_the_method": {"caveats": ["The hybrid's own run with the coupling didn't finish, so the change that the coupling makes is r²SCAN's. Where that change is large, the gap may be up to 0.2 eV too wide."]}}, "run_times": {"this_calculation": ["r²SCAN DFPT permittivity and Born charges with their ground state (68 atoms, 8 k-points, further k-points of its own for the field's response): 1.7 min on 16 vCPUs (AMD EPYC).", "RPA@r²SCAN dielectric matrix at one q-point with its ground state (68 atoms, 2 k-points, 7,223 empty bands, 100 eV screening cutoff): 27 min on 32 vCPUs (AMD EPYC).", "DD-RSH-CAM single point (68 atoms, 4 k-points): 7.4 min on 32 vCPUs (AMD EPYC).", "DD-RSH-CAM's screened stand-in single point with band energies (68 atoms, 4 k-points, bands at 7 k-points): 87 min on 32 vCPUs (AMD EPYC).", "r²SCAN+SOC single point with band energies (68 atoms, 4 k-points, with a search for the band edges over many further k-points): 1.9 min on 16 vCPUs (AMD EPYC).", "The DFT code, check of an input that wasn't run, unfinished: 29 s on 32 vCPUs (AMD EPYC).", "r²SCAN single point, 2 runs (68 atoms): 29 s (6 k-points) and 45 s (45 k-points) on 16 vCPUs (AMD EPYC).", "r²SCAN single point with band energies, 2 runs (68 atoms, 6 k-points): 69 s (bands at 31 k-points) and 2.0 min (bands at 29 k-points) on 16 vCPUs.", "Together these used 67 vCPU-hours."]}}